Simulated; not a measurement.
{"formula": "SrMg2CoH8", "space_group": "P-3m1", "property": "orbital make-up of the electronic states", "method": {"name": "r²SCAN, with Löwdin's projections of the states", "program": "our DFT code", "known_error": "In our tests on 61 crystals, our DFT code and VASP agreed within 0.05 eV on a centre and 1 point on a share nine times in ten, but another choice of orbitals often changes a share by 10 to 60% of itself, and typically moves a centre by 0.1 eV, or by 0.3 for an early metal's d and 0.7 for a metal's p."}, "notes": ["Our DFT code projects the states on free atoms' orbitals, made orthogonal by Löwdin's method, and our own script averages over energy, so counts and shares are approximate.", "A shell's centre is the mean energy of the middle 80% of its filled states, over all its element's atoms, and its marks are the means around their 10% and 90% points. Its count includes its share of the bonds, so a formally empty shell has one too.", "Energies are from the Fermi level, and states are counted down to −12 eV. A shell may have gaps between its marks, so its centre is a mean and needn't be a level. Weight in a distant band can pull a mark far out, and the centre too.", "Densities of states are of both spins, and are converged to about 5%, except beside narrow peaks and in dips. Those at the Fermi level are averaged over about 0.1 eV, so beside a steep edge they take in its tail.", "The rest of the states lies in shells that aren't named, such as most elements' outer s, or in no orbital, as between the atoms. Most metals' empty p shells aren't projected on, so their neighbours' counts and shares take in part of that weight.", "The empty d shell of Sr is projected on for the shares, and not for the counts.", "The d shell of Sr is wide enough to take in part of the neighbours' states, so its weight at the Fermi level can be too high."], "caution": "The crystal's structure or ground state is in some doubt; see the notes after the results.", "values": {"filled_shells": {"Co 3d": {"electrons_per_atom": 8.1, "centre_eV": -3.94, "lower_mark_eV": -6.4, "upper_mark_eV": -2.7}, "H 1s": {"electrons_per_atom": 1.5, "centre_eV": -5.95, "lower_mark_eV": -9.0, "upper_mark_eV": -3.9}}, "states_at_the_fermi_level_per_eV_per_atom": 0.13, "mean_states_per_eV_per_atom_in_ranges_from_the_fermi_level": {"−1.5 to 0 eV": 0.056, "−0.3 to 0 eV": 0.077, "0 to 0.3 eV": 0.15, "0 to 1.5 eV": 0.15}, "shares_at_the_fermi_level_percent": {"Co 3d": 43, "H 1s": 26, "Sr 4d": 20, "the rest": 11}, "states_at_the_fermi_level_per_eV_per_atom_of_its_element": {"Sr 4d": 0.32, "Co 3d": 0.69, "H 1s": 0.053}}, "structure": {"cell": {"a": 4.432, "c": 6.651}, "sites": [["Sr", "1a", 0, 0, 0], ["Mg", "2d", "1/3", "2/3", 0.3748], ["Co", "1b", 0, 0, 0.5], ["H", "2d", "1/3", "2/3", 0.0919], ["H", "6i", 0.1631, 0.8369, 0.6409]], "relaxed_in": "r²SCAN", "starting_structure": "a calculated one, made by putting other elements into a structure from the Materials Project or the Crystallography Open Database and relaxing it with the learned potential PET-OMat"}, "ground_state": {"method": "r²SCAN", "program": "our DFT code", "energy_above_hull_meV_per_atom": 4, "magnetic_order": "antiferromagnetic"}, "notes_on_the_results": {"notes": ["Within 1.5 eV of the Fermi level the density of states, per eV and atom and averaged over about 0.1 eV, is highest (0.24) at +0.90 eV. It stays above half of that from −0.03 to +1.08 eV. Unaveraged, it is under 0.002, as in a gap or a very light band, from about −3.08 to −1.18 eV.", "The remaining notes are on the crystal's structure and ground state.", "DFT often gives a metal weak moments that the real one lacks, so this one's may not be real.", "The ground state's Fermi level lies about 1.0 eV above a gap of about 2.1 eV, with 2 electrons between them for every 24 atoms."]}, "run_times": {"this_property": ["Our DFT code, r²SCAN single point with density of states, 4 runs (24 atoms, 1,445-point k-mesh for the density of states, spin-polarised): from 41 s (243 k-points) to 70 s (784 k-points) on 16 vCPUs, summing to 3.4 min.", "Of these, the runs added for the analysis of the shells (methods run: r²SCAN) used 31 vCPU-minutes.", "Of these, the runs added for the analysis of the Fermi level (methods run: r²SCAN) used 24 vCPU-minutes.", "A calculation may also rest on runs that weren't added for it."]}}